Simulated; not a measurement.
{"formula": "Ti3MoPd", "space_group": "Cmcm", "property": "relaxed structure and formation energy", "method": {"name": "r²SCAN", "program": "dft", "known_error": "On alloys and other crystals with few anions or none in our tests, it missed measured formation enthalpies by 0.05 eV per atom and volumes by 1.5% on average. Its competing phases and elements may have used any of our builds. Put on one zero, their energies agreed within 0.13 meV per atom in nine of ten, but about one magnetic run in fifty ended in another state."}, "notes": ["A learned potential took the relaxation's first steps, and DFT finished it. No distortion of lower symmetry was looked for, except any that an order of spins or orbitals brings, so the crystal may be unstable against one.", "The hull is built from a list of measured and predicted phases of these elements, in the same method. Most of those were relaxed by a learned potential and then loosely by DFT, which in a few left the potential's cell as it was.", "In our tests the cohesive energies of 22 transition metals missed by 0.4 eV per atom on average, and a compound carries its elements' errors in proportion.", "The states at the Fermi level are averaged over about 0.1 eV.", "A label such as Ti1 counts that element's sites, in the structure's order.", "The formation energy is relative to ω-Ti (lower in r²SCAN than its usual form), bcc Mo and fcc Pd (ferromagnetic in r²SCAN, unlike the real metal; the moments lower that metal by about 10 meV per Pd atom).", "Our list of phases has no other structure of this formula, so none was compared."], "structure": {"cell": {"a": 4.43, "b": 15.926, "c": 4.438}, "sites": [["Ti", "4c", 0, 0.054, 0.25], ["Ti", "4c", 0, 0.2497, 0.25], ["Ti", "4c", 0, 0.4439, 0.25], ["Mo", "4c", 0, 0.8488, 0.25], ["Pd", "4c", 0, 0.6501, 0.25]], "relaxed_in": "r²SCAN", "before_relaxation": {"source": "a calculated one from the Alexandria database", "space_group": "Cmcm", "cell": {"a": 4.448, "b": 15.993, "c": 4.447}, "sites": [["Ti", "4c", 0, 0.0535, 0.25], ["Ti", "4c", 0, 0.2497, 0.25], ["Ti", "4c", 0, 0.4448, 0.25], ["Mo", "4c", 0, 0.849, 0.25], ["Pd", "4c", 0, 0.6498, 0.25]]}}, "values": {"formation_energy_eV_per_atom": -0.319, "energy_above_hull_meV_per_atom": 25, "cohesive_energy_eV_per_atom": 5.08, "band_gap_eV": 0.0, "states_at_fermi_level_per_eV_per_atom": 0.7, "unenhanced_sommerfeld_coefficient_mJ_per_K2_per_mol_of_atoms": 1.66, "density_g_per_cm3": 7.34, "volume_Å3_per_atom": 15.65, "magnetic_order": "none", "dimensions_of_bonding": 3, "is_polar": false, "nearest_neighbours_Å": {"Ti–Mo": 2.68, "Ti–Pd": 2.68}, "neighbours": {"Ti1": "2 Pd at 2.69 Å, 3 Mo (2 at 2.71 and 1 at 3.27 Å) and 9 Ti at 2.81 to 3.14 Å", "Ti2": "4 Mo at 2.72 Å, 4 Pd (2 at 2.72 and 2 at 2.73 Å) and 6 Ti (1 at 3.09, 1 at 3.12 and 4 at 3.14 Å)", "Ti3": "3 Pd (2 at 2.68 and 1 at 3.28 Å), 2 Mo at 2.68 Å and 9 Ti at 2.82 to 3.14 Å", "Mo": "9 Ti (8 at 2.68 to 2.72 and 1 at 3.27 Å) and 5 Pd (4 at 3.14 and 1 at 3.16 Å)", "Pd": "9 Ti (8 at 2.68 to 2.73 and 1 at 3.28 Å) and 5 Mo (4 at 3.14 and 1 at 3.16 Å)"}, "lowest_mixture_of_other_formulas": [{"formula": "Ti2MoPd", "space_group": "P4/mmm", "share_of_atoms": 0.8, "formation_energy_eV_per_atom": -0.43, "structure_is_from": "OQMD"}, {"formula": "Ti", "share_of_atoms": 0.2}], "energy_above_that_mixture_meV_per_atom": 25}, "notes_on_the_results": {"notes": ["No lower state came from starting with parallel or opposed spins."]}, "run_times": {"relaxation_and_ground_state": ["The learned potential PET-MAD, first guess at the structure, which DFT may not use (10 atoms): 14 s on 4 vCPUs (AMD EPYC).", "r²SCAN single point, 10 runs (10 atoms): from 9 s (216 k-points, light settings) to 37 s (216 k-points, spin-polarised, light settings) on 4 vCPUs (Intel Xeon), summing to 3.9 min.", "r²SCAN single point, 2 runs (20 atoms, 120 k-points, spin-polarised, light settings): 10 to 14 s each on 16 vCPUs (AMD EPYC).", "r²SCAN relaxation (10 atoms, 280 k-points, 5 steps): 8 s on 16 vCPUs (AMD EPYC).", "r²SCAN single point with band energies (10 atoms, 280 k-points, bands at 262 k-points): 6 s on 16 vCPUs (AMD EPYC).", "Together these used 27 vCPU-minutes."]}}